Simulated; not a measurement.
{"step": "SiH4* → SiH3* + H*", "face": "TaSi₂(10-12)", "about": "Part of a network of reactions for the thermal atomic layer deposition of TaSi2 on itself. The slab was cut from the crystal at rev-vdW-DF2's lattice (a = 4.800, c = 6.586 Å), and is 7.6 Å thick, with its lowest 52% of atoms held and Si outermost. In rev-vdW-DF2 it had the lowest surface energy of 24 endings of 6 low-index faces that aren't polar, each in its smallest cell, at chemical potentials midway between those of the film's equilibria with its two neighbouring solids. In rev-vdW-DF2's tests of this slab with Cl, CO and an adatom, a finer k-mesh than the energies' moved an energy of adsorption by up to 0.009 eV (0.6%), a wider cell (where the site was the same) by 0.01 eV (0.7%), and more held layers by 0.06 eV (3.8%), where the percentages are of those energies' mean size.", "method": "Plane-wave PAW DFT in our DFT code. rev-vdW-DF2 made the structures and vibrations, from starts that learned potentials proposed, and r²SCAN+rVV10, optB88-vdW and RPBE are single points on those structures. optB88-vdW is close kin to rev-vdW-DF2, so their agreement shows little, and RPBE has no dispersion, so it binds large fragments too weakly. A star marks what is adsorbed. Each fragment is alone in its cell on a clean face, where a film that grows is crowded and rough. Energies are electronic, with no zero-point energy unless they say so. The slab is Ta27Si60, with its lowest 45 atoms held, in a cell of 1.53 nm² by 22.5 Å, with a dipole correction. Its k-mesh is 2×2 shifted for structures and 3×3 shifted for energies, which are extrapolated from a Gaussian smearing of 0.2 eV. Each energy had a search for lower electronic states. rev-vdW-DF2's also tested for a magnet, and the other methods have spin only where it found one. Wavenumbers are with the slab held still, so by the reduced mass the stretch of a bond to one of its atoms is too low, by up to about half where that atom is much the lighter. Reactants and products are each at their lowest found, and apart, from runs that aren't among those timed here. For a metal complex that any cycle doses, a whole silane, H2, O2, O3 and N2O, that is only among the forms in which it lands from the gas. Free molecules and solids were relaxed in rev-vdW-DF2 too, in cells and meshes of their own, and each method has one cutoff for them and the slab. Atoms count as bonded within 1.22 times the sum of their covalent radii plus 0.1 Å, and hollows of different stacking aren't told apart.", "search": "The learned potential PET-MAD began 18 scans and 40 guesses with the bonds half made, and refined the lowest, which it also tried at 24 other places. Another learned potential climbed from 32 copies of the lowest tops. DFT tried 2 of the lowest paths, and a lower one may exist. Moves between sites and conformers are taken to be faster than the step. One calculator jumped between all these structures, which is the likely cause of any warning on its trajectory's energy.", "known_errors": ["Against 15 barriers of small molecules on Ru, Rh, Ir and NiAl, derived from measurements (three are those of functionals that match molecular beams, one of them RPBE), the mean absolute error was 0.41 eV (46% of the mean size) in rev-vdW-DF2, 0.50 (55%) in r²SCAN+rVV10, 0.35 (39%) in optB88-vdW and 0.16 (18%) in RPBE. On average rev-vdW-DF2 put the 7 from the gas 0.56 eV (77%) too low, the 5 splittings on the surface 0.29 eV (31%) too low and the 3 recombinations 0.28 eV (22%) too high. In rev-vdW-DF2, 29 differences between them of over 0.2 eV (0.87 on average) were 58% off, and 86% had the right sign. So rev-vdW-DF2 missed our pass mark (0.2 eV and 25%, with differences under 50% off and 85% right in sign). RPBE met it. Trends between faces are barely tested. No measured case had a halogen, a precursor or a large ligand, or was on Mo or a silicide.", "A random 162 steps were searched again on PET-MAD alone, about three times as hard and from another seed. In rev-vdW-DF2 its top was over 0.1 eV lower (about 14% of a typical barrier) in 24, and that much higher in 11. Only 10 of the lower ones were converged saddles that lead to the products, and those were at most 0.5 eV lower.", "As a test of the program alone, VASP made r²SCAN+rVV10 single points on the same structures for 1099 steps of smaller fragments without spin. Its barriers differed from our DFT code's by a mean 0.004 eV (0.6% of their mean size), and by at most 0.03."], "outcome": "The top is a saddle that was converged on DFT's forces, with a negative curvature along its mode. DFT relaxations from its two sides gave the structures before and after it. Those could stop at 0.05 eV/Å, so either may be a shelf and no true minimum.", "top_above_the_reactants_eV": {"rev-vdW-DF2": 0.05, "r²SCAN+rVV10": 0.06, "optB88-vdW": 0.07, "RPBE": 0.07, "range": "0.02 eV, of values near zero (0.02 eV without RPBE)"}, "top_above_the_free_molecule_eV": {"rev-vdW-DF2": -0.76, "r²SCAN+rVV10": -0.85, "optB88-vdW": -0.58, "RPBE": -0.13, "range": "0.72 eV, 124% of their mean size (0.27 eV without RPBE)", "signs": "agree"}, "reaction_energy_eV": {"rev-vdW-DF2": -0.43, "r²SCAN+rVV10": -0.53, "optB88-vdW": -0.5, "RPBE": -0.39, "range": "0.14 eV, 30% of their mean size (0.10 eV without RPBE)", "signs": "agree"}, "rates": {"about": "By transition-state theory, at kT/h over the highest in free energy of the top and the two sides, with no tunnelling, diffusion or count of equivalent paths. Where two fragments meet, a constant is per site, and is to be multiplied by both coverages. The adsorbate's atoms vibrate harmonically on a rigid slab, with imaginary modes and those under 50 cm⁻¹ raised to that, which understates the entropy of what is loosely bound.", "°C": [200, 300, 400], "forward": {"rev-vdW-DF2_zero_point_change_to_the_top_eV": -0.06, "rev-vdW-DF2_prefactor_over_the_top_at_300_°C_per_s": "1.0e+13", "log10_rate_constant_per_s": {"rev-vdW-DF2": [13.0, 13.1, 13.1], "r²SCAN+rVV10": [12.9, 13.0, 13.0], "optB88-vdW": [12.8, 12.9, 13.0], "RPBE": [12.9, 12.9, 13.0], "range": [0.2, 0.2, 0.1], "range_without_RPBE": [0.2, 0.2, 0.1]}}, "backward": {"rev-vdW-DF2_zero_point_change_to_the_top_eV": -0.05, "rev-vdW-DF2_prefactor_over_the_top_at_300_°C_per_s": "7.4e+12", "log10_rate_constant_per_s": {"rev-vdW-DF2": [8.2, 9.0, 9.6], "r²SCAN+rVV10": [7.1, 8.1, 8.9], "optB88-vdW": [7.3, 8.3, 9.0], "RPBE": [8.4, 9.2, 9.8], "range": [1.3, 1.1, 0.9], "range_without_RPBE": [1.1, 0.9, 0.7]}}, "from_the_gas": {"about": "Of an ideal gas that is trapped at every collision, and then either leaves or takes this step, on 15 sites a nm².", "collisions_per_site_and_s_at_10_Pa": [14000.0, 13000.0, 12000.0], "log10_chance_per_collision": {"rev-vdW-DF2": [0.0, 0.0, 0.0], "r²SCAN+rVV10": [0.0, 0.0, 0.0], "optB88-vdW": [0.0, 0.0, 0.0], "RPBE": [-1.7, -1.9, -2.0], "range": [1.7, 1.9, 2.0], "range_without_RPBE": [0.0, 0.0, 0.0]}}}, "in_rev-vdW-DF2": {"apart": {"SiH4*": "Si to 1 Si and 2 Ta; H to 1 Ta (×2)", "H*": "H to 1 Si and 1 Ta", "SiH3*": "Si to 1 Si and 1 Ta; H to 1 Ta"}, "along_the_path": {"before": {"eV_against_the_top_on_the_structures_mesh": -0.05, "parting_Si1–H3_Å": 1.73, "bonded": "Si to 1 Si and 2 Ta; H to 1 Ta (×2)"}, "top": {"eV_against_the_top_on_the_structures_mesh": 0.0, "parting_Si1–H3_Å": 2.06, "bonded": "Si to 1 Si and 2 Ta; H to 1 Ta (×2)"}, "after": {"eV_against_the_top_on_the_structures_mesh": -0.24, "parting_Si1–H3_Å": 2.84, "bonded": "Si to 1 Si and 2 Ta; H to 1 Si and 1 Ta; H to 1 Ta"}}, "at_the_top": {"bonds_to_the_slab_Å": {"Si1–Ta(s)": [2.64, 2.8], "Si1–Si(s)": [2.71], "H3–Ta(s)": [1.86], "H5–Ta(s)": [1.94]}, "own_bonds_Å": {"Si1–H2": 1.5, "Si1–H4": 1.51, "Si1–H5": 1.66}, "bader_charge_e": -0.61, "bader_charges_e": {"Si1": 1.64, "H2": -0.63, "H3": -0.36, "H4": -0.64, "H5": -0.61}, "work_function_eV": {"clean": 4.94, "with_it": 4.82}, "d_band_centre_of_the_bonded_atoms_when_clean_eV": 0.62, "largest_move_of_a_slab_atom_Å": 0.15, "wavenumbers_cm-1": "502i 149 179 280 451 459 550 664 693 908 1294 1403 1546 2045 2079", "structure_Å": "Si1 0.00 0.00 1.26; H2 0.83 0.69 2.30; H3 -0.42 1.90 0.59; H4 -1.20 -0.54 1.99; H5 0.96 -1.35 1.24; Ta(s) -0.19 1.17 -1.10; Ta(s) 1.15 -1.68 -0.67; Si(s) 2.27 0.74 -0.03"}}, "run_times": ["a search for a fragment's poses with the learned potential PET-MAD (92 atoms): 251 s on 16 vCPUs (AMD EPYC).", "a search for a step's saddles with the learned potential PET-MAD (92 atoms): 328 s on 16 vCPUs (AMD EPYC).", "rev-vdW-DF2 search for a saddle and its ends in our DFT code, with the learned potential PET-MAD choosing the steps (92 atoms): 438 s on 16 vCPUs (AMD EPYC).", "rev-vdW-DF2 relaxation of a slab in our DFT code (87 atoms): 36 s on 16 vCPUs (AMD EPYC).", "rev-vdW-DF2 single point on a slab in our DFT code, with a search for lower electronic states, 3 runs (87 to 92 atoms): 24 to 279 s each on 16 vCPUs (AMD EPYC).", "r²SCAN+rVV10 single point on a slab in our DFT code, with a search for lower electronic states, 2 runs (87 to 92 atoms): 109 to 165 s each on 16 vCPUs (AMD EPYC).", "optB88-vdW single point on a slab in our DFT code, with a search for lower electronic states, 2 runs (87 to 92 atoms): 44 to 45 s each on 16 vCPUs (AMD EPYC).", "RPBE single point on a slab in our DFT code, with a search for lower electronic states, 2 runs (87 to 92 atoms): 39 to 42 s each on 16 vCPUs (AMD EPYC).", "searches for saddles and their ends with a learned potential, and not DFT (92 atoms): 16 s on one shared H100.", "rev-vdW-DF2 force constants of an adsorbate by finite differences in our DFT code (92 atoms): 407 s on 16 vCPUs (AMD EPYC)."]}